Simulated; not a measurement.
{"formula": "HgGaSCl", "space_group": "P3m1", "property": "orbital make-up of the electronic states", "method": {"name": "r²SCAN+rVV10, with Löwdin's projections of the states", "program": "our DFT code", "known_error": "In our tests on 61 crystals, our DFT code and VASP agreed within 0.05 eV on a centre and 1 point on a share nine times in ten, but another choice of orbitals often changes a share by 10 to 60% of itself, and typically moves a centre by 0.1 eV, or by 0.3 for an early metal's d and 0.7 for a metal's p."}, "notes": ["Our DFT code projects the states on free atoms' orbitals, made orthogonal by Löwdin's method, and our own script averages over energy, so counts and shares are approximate.", "A shell's centre is the mean energy of the middle 80% of its filled states, over all its element's atoms, and its marks are the means around their 10% and 90% points. Its count includes its share of the bonds, so a formally empty shell has one too.", "Energies are from the valence-band top, and states are counted down to −17 eV. A shell may have gaps between its marks, so its centre is a mean and needn't be a level. Weight in a distant band can pull a mark far out, and the centre too.", "The shares of the highest filled and the lowest empty state are means over any states that are degenerate with them. Those within 0.3 eV can differ, since a flatter band nearby can outweigh that state.", "These states are calculated without spin–orbit coupling, which would split Hg 5d.", "The remaining notes are on the crystal's structure and ground state.", "Without spin–orbit coupling, a narrow gap in r²SCAN+rVV10 of a compound of Sb, Te, Hg or Tl can be too wide as well as too narrow."], "caution": "Some of these results are doubtful; see the notes after them.", "structure": {"cell": {"a": 3.598, "c": 9.105}, "sites": [["Hg", "1a", 0, 0, 0], ["Ga", "1b", "1/3", "2/3", 0.4478], ["S", "1c", "2/3", "1/3", 0.3368], ["Cl", "1b", "1/3", "2/3", 0.681]], "relaxed_in": "r²SCAN+rVV10", "starting_structure": "a calculated one from the Alexandria database"}, "values": {"filled_shells": {"Hg 5d": {"electrons_per_atom": 10.0, "centre_eV": -5.1, "lower_mark_eV": -5.4, "upper_mark_eV": -4.8}, "Ga 4s": {"electrons_per_atom": 0.9, "centre_eV": -8.99, "lower_mark_eV": -15.7, "upper_mark_eV": -6.0}, "Ga 4p": {"electrons_per_atom": 1.6, "centre_eV": null, "lower_mark_eV": null, "upper_mark_eV": -3.7}, "S 3p": {"electrons_per_atom": 4.5, "centre_eV": -4.52, "lower_mark_eV": null, "upper_mark_eV": -2.8}, "Cl 3p": {"electrons_per_atom": 5.4, "centre_eV": -3.55, "lower_mark_eV": -5.8, "upper_mark_eV": -2.3}}, "shares_within_0.3_eV_of_the_valence_band_top_percent": {"Cl 3p": 2, "Ga 4p": 1, "Hg 5d": 1, "S 3p": 1, "the rest": 95}, "shares_within_0.3_eV_of_the_conduction_band_bottom_percent": {"Ga 4s": 46, "S 3p": 14, "Ga 4p": 6, "Cl 3p": 6, "the rest": 27}, "shares_of_the_highest_filled_state_percent": {"Cl 3p": 3, "the rest": 97}, "shares_of_the_lowest_empty_state_percent": {"Ga 4s": 49, "S 3p": 13, "Cl 3p": 5, "Ga 4p": 5, "the rest": 28}}, "ground_state": {"method": "r²SCAN+rVV10", "program": "our DFT code", "energy_above_hull_meV_per_atom": 57, "magnetic_order": "none"}, "notes_on_the_results": {"notes": ["Part of Ga 4p lies far down, among the s bands, which pull its lower mark down to −15.2 eV, and can pull its centre too, which comes out at −7.68 eV, so neither is given as a value.", "Part of S 3p lies far down, among the s bands, which pull its lower mark down to −7.7 eV, so that isn't given as a value.", "The rest of the states lies in shells that aren't named, such as most elements' outer s, or in no orbital, as between the atoms. At the valence-band top it is so large that the named shells are a poor description. Most metals' empty p shells aren't projected on, so their neighbours' counts and shares take in part of that weight.", "The remaining notes are on the crystal's structure and ground state.", "The crystal's relaxation moved far from the starting structure.", "The crystal's relaxation began in space group Cm with 4 atoms in the primitive cell, and ended within 0.03 Å of the higher symmetry of space group P3m1."]}, "run_times": {"this_property": ["Our DFT code, r²SCAN+rVV10 single point with density of states (4 atoms, 192 k-points, 1,944-point k-mesh for the density of states): 25 s on 16 vCPUs (Intel Xeon)."]}}